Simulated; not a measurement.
{"material": "amorphous Mg₀.₆Ti₀.₄O₁.₄ on Si", "family": "amorphous insulators on silicon, germanium and other cubic channels", "design": {"channel": "Si", "host": "Mg", "guest": "Ti", "share": 0.4, "nitrogen": 0}, "what": "one periodic stack of amorphous Mg₀.₆Ti₀.₄O₁.₄ and Si(001), with two interfaces", "formula": "Mg33Ti22O93Si88", "method": "A stack is periodic, with two abrupt interfaces on Si(001), and has no native oxide, interlayer, hydrogen or fixed charge. The insulator has just enough extra anions to take the electrons of the faces' cut bonds. The insulator was melted and quenched between the faces by the learned potential PET-MAD, with every mass set to 25 u, under restraints that keep the channel whole, its back bonds free of anions, the anions apart and the film unpolarised. Then r²SCAN relaxed it for up to about eight steps at one k-point, with the channel's inner planes held, and lined up the two sides by the potentials at their atoms. The insulator's edges are medians over 6 cells of the glass alone, which PET-MAD quenched and r²SCAN relaxed. They are from PBE0 with 1/ε∞ of exact exchange, in one snapshot of PET-MAD's zero-point and 300 K vibrations. The channel's edges are HSE06's at r²SCAN's lattice, with the valence edge raised as spin–orbit coupling raises r²SCAN's. The code is our DFT code, but for the channel's lattice and spin–orbit shift and the glass's ε∞, which are VASP's.", "check_against_measurements": {"summary": "This method failed its check, against internal photoemission from one group on 12 channels and photoemission from seven groups on silicon. Between channels, a change in the insulator's conduction edge over the channel's valence edge was 0.68 eV off (root mean square), where 0.5 was allowed and predicting no change gives 0.70. A change of insulator was 0.69 eV off for electrons, against 0.64, and 0.87 for holes, against 0.92. Without silica, both were about twice as far off as predicting no change. Against internal photoemission, the conduction edges of insulators other than silica lay 0.5 eV too low on silicon, on average, and 0.5 eV too high on germanium. Barriers for holes were 0.7 eV too high on average, and Al₂O₃'s and HfO₂'s on silicon 0.9 to 2.3 eV too high. Nine of the alloy channels weren't compared, SiGe among them. The channel's gap, which the barrier for electrons subtracts, is unchecked, as are the density, the permittivity and the bonds.", "properties": {}}, "caveats": ["The potential feels no long-range field, and it sets where the ions near the interface end up, and so the interface's dipole. Melting eight pairs again in r²SCAN moved their mean barriers by up to 0.7 eV, and the standard errors leave that out.", "A stack has a gap if r²SCAN gives it over 0.3 eV at its one k-point. The others are averaged in, and the mean is unsound if they are the majority.", "By our own rule, a cell is partly crystallised if its cations' strongest Bragg peak is over half a perfect crystal's. Glassy ones have 0.15 to 0.4 of it, and some lie between.", "The hybrid's gaps of these glasses can miss those of real films by about 2 eV either way. Silica's is 9.9 eV against a measured 8.9 (Afanas'ev and Stesmans, 2000)."], "against_photoemission": "This very pair wasn't compared. In the check's MgO on Si, the insulator's conduction edge over the channel's valence edge is 0.80 eV below one group's measured value, and the barrier for holes is 0.31 eV above what follows from that group's gap of the insulator. This design may miss by another amount.", "this_stack": {"electron_barrier_ev": 0.475, "hole_barrier_ev": 4.26, "r2scan_gap_at_one_k_point_ev": 0.143}, "mean_of_all_stacks": {"electron_barrier_ev": 1.045, "hole_barrier_ev": 3.691, "percent_with_a_gap": 90.0}, "partly_crystallised": false, "strongest_bragg_peak_of_the_cations": 0.173, "mean_atom_of_the_channel_faces": {"bonds_to_insulator_anions": 2.0, "bonds_to_insulator_cations": 0.125, "bonds_along_the_face": 0.0, "share_with_under_four_bonds": 0.0}, "largest_force_left_ev_angstrom": 0.25, "quench_ps": 13.8, "structure_from_learned_potential": {"lattice_angstrom": [[10.88, 0.0, 0.0], [0.0, 10.88, 0.0], [0.0, 0.0, 32.122]], "sites_fractional": [["Si", 0.0101, 0.0299, 0.4212], ["Si", 0.2265, 0.2282, 0.4269], ["Si", 0.0136, 0.5163, 0.4215], ["Si", 0.2295, 0.7209, 0.4298], ["Si", 0.5395, 0.0141, 0.4305], ["Si", 0.7418, 0.2298, 0.4236], ["Si", 0.5266, 0.5269, 0.4245], ["Si", 0.7394, 0.7315, 0.4237], ["Si", 0.1276, 0.3718, 0.3819], ["Si", 0.3788, 0.1182, 0.3883], ["Si", 0.1234, 0.8706, 0.3865], ["Si", 0.3739, 0.6251, 0.3832], ["Si", 0.6282, 0.3762, 0.3838], ["Si", 0.8748, 0.1296, 0.3769], ["Si", 0.6293, 0.874, 0.3825], ["Si", 0.8757, 0.6257, 0.3796], ["Si", 0.0019, 0.255, 0.3375], ["Si", 0.2522, 0.9967, 0.3426], ["Si", 0.0021, 0.7533, 0.3395], ["Si", 0.2516, 0.4999, 0.3396], ["Si", 0.4986, 0.2479, 0.3421], ["Si", 0.7492, 0.9981, 0.3382], ["Si", 0.4977, 0.7525, 0.3401], ["Si", 0.7506, 0.4971, 0.3389], ["Si", 0.125, 0.125, 0.2964], ["Si", 0.375, 0.375, 0.2964], ["Si", 0.125, 0.625, 0.2964], ["Si", 0.375, 0.875, 0.2964], ["Si", 0.625, 0.125, 0.2964], ["Si", 0.875, 0.375, 0.2964], ["Si", 0.625, 0.625, 0.2964], ["Si", 0.875, 0.875, 0.2964], ["Si", 0.0, 0.0, 0.254], ["Si", 0.25, 0.25, 0.254], ["Si", 0.0, 0.5, 0.254], ["Si", 0.25, 0.75, 0.254], ["Si", 0.5, 0.0, 0.254], ["Si", 0.75, 0.25, 0.254], ["Si", 0.5, 0.5, 0.254], ["Si", 0.75, 0.75, 0.254], ["Si", 0.125, 0.375, 0.2117], ["Si", 0.375, 0.125, 0.2117], ["Si", 0.125, 0.875, 0.2117], ["Si", 0.375, 0.625, 0.2117], ["Si", 0.625, 0.375, 0.2117], ["Si", 0.875, 0.125, 0.2117], ["Si", 0.625, 0.875, 0.2117], ["Si", 0.875, 0.625, 0.2117], ["Si", 0.0, 0.25, 0.1693], ["Si", 0.25, 0.0, 0.1693], ["Si", 0.0, 0.75, 0.1693], ["Si", 0.25, 0.5, 0.1693], ["Si", 0.5, 0.25, 0.1693], ["Si", 0.75, 0.0, 0.1693], ["Si", 0.5, 0.75, 0.1693], ["Si", 0.75, 0.5, 0.1693], ["Si", 0.125, 0.125, 0.127], ["Si", 0.375, 0.375, 0.127], ["Si", 0.125, 0.625, 0.127], ["Si", 0.375, 0.875, 0.127], ["Si", 0.625, 0.125, 0.127], ["Si", 0.875, 0.375, 0.127], ["Si", 0.625, 0.625, 0.127], ["Si", 0.875, 0.875, 0.127], ["Si", 0.9994, 0.0043, 0.0829], ["Si", 0.2525, 0.2459, 0.0816], ["Si", 0.0058, 0.4991, 0.0819], ["Si", 0.2489, 0.7486, 0.0825], ["Si", 0.4988, 0.005, 0.0843], ["Si", 0.7484, 0.2481, 0.0844], ["Si", 0.4971, 0.5059, 0.084], ["Si", 0.7565, 0.7423, 0.0854], ["Si", 0.1276, 0.3685, 0.0374], ["Si", 0.3876, 0.1319, 0.0362], ["Si", 0.1301, 0.8828, 0.0401], ["Si", 0.3737, 0.6239, 0.0375], ["Si", 0.6256, 0.3799, 0.0442], ["Si", 0.8661, 0.1232, 0.0391], ["Si", 0.6239, 0.8672, 0.0484], ["Si", 0.8864, 0.6318, 0.0386], ["Si", 0.9716, 0.2669, 0.9956], ["Si", 0.2836, 0.9802, 0.9965], ["Si", 0.9781, 0.7939, 0.9952], ["Si", 0.2674, 0.479, 0.9935], ["Si", 0.495, 0.2894, 0.9933], ["Si", 0.7447, 0.9732, 0.0018], ["Si", 0.497, 0.77, 0.9995], ["Si", 0.7709, 0.4823, 0.0029], ["O", 0.3348, 0.2891, 0.6536], ["O", 0.538, 0.0594, 0.8845], ["O", 0.1087, 0.0595, 0.6012], ["O", 0.6146, 0.5489, 0.7826], ["O", 0.9636, 0.2065, 0.8453], ["O", 0.6086, 0.5357, 0.6038], ["O", 0.6715, 0.9912, 0.6423], ["Mg", 0.9749, 0.3356, 0.59], ["O", 0.9293, 0.0068, 0.464], ["O", 0.8147, 0.2575, 0.4676], ["Mg", 0.6696, 0.3983, 0.9193], ["O", 0.3412, 0.5783, 0.8406], ["O", 0.4241, 0.382, 0.5555], ["O", 0.2068, 0.7651, 0.8879], ["Mg", 0.1079, 0.6354, 0.9182], ["Mg", 0.9888, 0.7827, 0.7769], ["Mg", 0.1621, 0.535, 0.8262], ["O", 0.9721, 0.1385, 0.7714], ["Ti", 0.9379, 0.152, 0.8997], ["Ti", 0.9163, 0.3201, 0.6838], ["Ti", 0.0454, 0.0526, 0.8161], ["O", 0.3278, 0.0356, 0.6464], ["O", 0.8283, 0.7387, 0.8845], ["O", 0.8974, 0.923, 0.6255], ["Mg", 0.6647, 0.1303, 0.9216], ["Mg", 0.5171, 0.9386, 0.8402], ["O", 0.2642, 0.2892, 0.4696], ["Ti", 0.5916, 0.3953, 0.5725], ["Mg", 0.2122, 0.6618, 0.6509], ["Mg", 0.7555, 0.5565, 0.6494], ["O", 0.5971, 0.349, 0.855], ["O", 0.9538, 0.4751, 0.4671], ["O", 0.9508, 0.6931, 0.7152], ["O", 0.7374, 0.5265, 0.88], ["O", 0.2079, 0.1201, 0.8069], ["O", 0.682, 0.4849, 0.7027], ["O", 0.7025, 0.1607, 0.8134], ["O", 0.3809, 0.3835, 0.9814], ["Mg", 0.5169, 0.9194, 0.9298], ["Ti", 0.8787, 0.1033, 0.5126], ["O", 0.896, 0.4293, 0.6414], ["O", 0.6972, 0.8556, 0.5621], ["Mg", 0.6224, 0.3257, 0.6749], ["O", 0.3862, 0.5568, 0.7482], ["O", 0.4779, 0.4828, 0.4681], ["O", 0.7104, 0.3959, 0.5329], ["O", 0.3157, 0.5647, 0.613], ["Ti", 0.8624, 0.6007, 0.8532], ["O", 0.5758, 0.2694, 0.9511], ["O", 0.6025, 0.753, 0.6437], ["Mg", 0.7162, 0.1308, 0.6015], ["O", 0.9462, 0.4253, 0.7326], ["O", 0.8709, 0.3775, 0.987], ["Ti", 0.0541, 0.5694, 0.7275], ["O", 0.2011, 0.5359, 0.9542], ["O", 0.4761, 0.807, 0.8793], ["Mg", 0.4851, 0.4728, 0.8202], ["O", 0.083, 0.7329, 0.6179], ["O", 0.3228, 0.2924, 0.7332], ["O", 0.6332, 0.6294, 0.433], ["O", 0.9054, 0.9303, 0.8135], ["O", 0.592, 0.7355, 0.731], ["O", 0.9501, 0.4845, 0.5497], ["Ti", 0.2491, 0.9095, 0.6877], ["O", 0.1605, 0.3349, 0.5906], ["O", 0.435, 0.0545, 0.7999], ["O", 0.4636, 0.5524, 0.6732], ["O", 0.534, 0.9592, 0.4786], ["O", 0.1186, 0.125, 0.4354], ["Ti", 0.2764, 0.4462, 0.5774], ["O", 0.9434, 0.9834, 0.5409], ["Ti", 0.376, 0.8989, 0.5972], ["Mg", 0.5122, 0.8387, 0.6898], ["Mg", 0.6905, 0.0829, 0.6951], ["O", 0.8316, 0.6992, 0.6249], ["O", 0.1176, 0.6152, 0.4423], ["Mg", 0.5078, 0.1879, 0.8405], ["O", 0.8845, 0.1845, 0.6146], ["O", 0.3988, 0.8815, 0.9825], ["O", 0.7024, 0.5275, 0.9611], ["Mg", 0.9807, 0.7943, 0.6637], ["Ti", 0.269, 0.2726, 0.7874], ["O", 0.7755, 0.2419, 0.6931], ["Mg", 0.8859, 0.8997, 0.8754], ["Ti", 0.7519, 0.3002, 0.8432], ["O", 0.3303, 0.8251, 0.8066], ["O", 0.1152, 0.9302, 0.7773], ["O", 0.8384, 0.4088, 0.8108], ["O", 0.3925, 0.3164, 0.8185], ["Ti", 0.7647, 0.0102, 0.7912], ["O", 0.9421, 0.2498, 0.5333], ["O", 0.3769, 0.885, 0.7298], ["O", 0.0436, 0.0053, 0.8766], ["O", 0.801, 0.7779, 0.4653], ["Ti", 0.5437, 0.5785, 0.7284], ["Mg", 0.3014, 0.7244, 0.5316], ["Mg", 0.9788, 0.3115, 0.7916], ["O", 0.789, 0.2667, 0.8988], ["O", 0.6487, 0.0089, 0.9654], ["Mg", 0.0678, 0.0716, 0.7263], ["Mg", 0.139, 0.9069, 0.9182], ["Mg", 0.3517, 0.4114, 0.4961], ["O", 0.4419, 0.746, 0.5752], ["O", 0.638, 0.127, 0.4357], ["Mg", 0.6994, 0.6679, 0.9234], ["O", 0.4858, 0.0049, 0.569], ["O", 0.8567, 0.881, 0.9854], ["Mg", 0.9598, 0.6426, 0.5842], ["Mg", 0.6769, 0.7292, 0.7859], ["O", 0.3628, 0.803, 0.6491], ["O", 0.0747, 0.9529, 0.6805], ["O", 0.2823, 0.7597, 0.4739], ["O", 0.5732, 0.7528, 0.9562], ["Ti", 0.3693, 0.1726, 0.6912], ["Ti", 0.9877, 0.0671, 0.6365], ["Ti", 0.4845, 0.6459, 0.6232], ["O", 0.0011, 0.2093, 0.9495], ["O", 0.6602, 0.8916, 0.8093], ["O", 0.0205, 0.735, 0.5336], ["O", 0.1214, 0.6388, 0.776], ["Mg", 0.0666, 0.5789, 0.5065], ["O", 0.251, 0.8788, 0.5643], ["O", 0.2254, 0.0156, 0.9529], ["O", 0.7609, 0.9861, 0.7376], ["O", 0.1606, 0.5191, 0.6884], ["O", 0.624, 0.2854, 0.6125], ["O", 0.145, 0.3795, 0.796], ["O", 0.2521, 0.0657, 0.7239], ["O", 0.0255, 0.5684, 0.866], ["Mg", 0.3223, 0.4435, 0.697], ["O", 0.1937, 0.7574, 0.7034], ["Mg", 0.289, 0.7115, 0.7562], ["Mg", 0.9243, 0.8445, 0.4987], ["Mg", 0.2308, 0.1831, 0.6167], ["Ti", 0.7375, 0.846, 0.6169], ["Ti", 0.3056, 0.9792, 0.7776], ["Ti", 0.6013, 0.967, 0.5317], ["Ti", 0.3406, 0.7385, 0.8573], ["Mg", 0.0704, 0.8772, 0.5751], ["O", 0.2373, 0.5349, 0.5297], ["O", 0.0376, 0.7758, 0.949], ["O", 0.8453, 0.6622, 0.7969], ["O", 0.7154, 0.0935, 0.5364], ["O", 0.8211, 0.0382, 0.9045], ["O", 0.5333, 0.175, 0.6962], ["Mg", 0.7852, 0.4992, 0.7606], ["O", 0.0348, 0.1965, 0.6794], ["Ti", 0.8652, 0.385, 0.5094]]}, "structure_after_r2scan": {"lattice_angstrom": [[10.88, 0.0, 0.0], [0.0, 10.88, 0.0], [0.0, 0.0, 32.122]], "sites_fractional": [["Si", 0.008, 0.0365, 0.4204], ["Si", 0.2229, 0.2332, 0.4268], ["Si", 0.0129, 0.5187, 0.4197], ["Si", 0.2227, 0.7286, 0.4288], ["Si", 0.5375, 0.0198, 0.429], ["Si", 0.7381, 0.2344, 0.4218], ["Si", 0.5278, 0.5318, 0.4264], ["Si", 0.7449, 0.7301, 0.4242], ["Si", 0.1271, 0.3738, 0.3813], ["Si", 0.3764, 0.1221, 0.3887], ["Si", 0.1185, 0.8747, 0.3859], ["Si", 0.3735, 0.6296, 0.3849], ["Si", 0.6243, 0.3813, 0.3839], ["Si", 0.873, 0.1336, 0.3762], ["Si", 0.6315, 0.8749, 0.3842], ["Si", 0.8745, 0.6257, 0.3783], ["Si", 0.0025, 0.2563, 0.3369], ["Si", 0.2517, 0.9987, 0.3423], ["Si", 0.0017, 0.7535, 0.3388], ["Si", 0.2537, 0.5026, 0.3399], ["Si", 0.4983, 0.249, 0.3419], ["Si", 0.7487, 0.9981, 0.3383], ["Si", 0.4993, 0.7536, 0.3407], ["Si", 0.7494, 0.4967, 0.3383], ["Si", 0.125, 0.125, 0.2964], ["Si", 0.375, 0.375, 0.2964], ["Si", 0.125, 0.625, 0.2964], ["Si", 0.375, 0.875, 0.2964], ["Si", 0.625, 0.125, 0.2964], ["Si", 0.875, 0.375, 0.2964], ["Si", 0.625, 0.625, 0.2964], ["Si", 0.875, 0.875, 0.2964], ["Si", 0.0, 0.0, 0.254], ["Si", 0.25, 0.25, 0.254], ["Si", 0.0, 0.5, 0.254], ["Si", 0.25, 0.75, 0.254], ["Si", 0.5, 0.0, 0.254], ["Si", 0.75, 0.25, 0.254], ["Si", 0.5, 0.5, 0.254], ["Si", 0.75, 0.75, 0.254], ["Si", 0.125, 0.375, 0.2117], ["Si", 0.375, 0.125, 0.2117], ["Si", 0.125, 0.875, 0.2117], ["Si", 0.375, 0.625, 0.2117], ["Si", 0.625, 0.375, 0.2117], ["Si", 0.875, 0.125, 0.2117], ["Si", 0.625, 0.875, 0.2117], ["Si", 0.875, 0.625, 0.2117], ["Si", 0.0, 0.25, 0.1693], ["Si", 0.25, 0.0, 0.1693], ["Si", 0.0, 0.75, 0.1693], ["Si", 0.25, 0.5, 0.1693], ["Si", 0.5, 0.25, 0.1693], ["Si", 0.75, 0.0, 0.1693], ["Si", 0.5, 0.75, 0.1693], ["Si", 0.75, 0.5, 0.1693], ["Si", 0.125, 0.125, 0.127], ["Si", 0.375, 0.375, 0.127], ["Si", 0.125, 0.625, 0.127], ["Si", 0.375, 0.875, 0.127], ["Si", 0.625, 0.125, 0.127], ["Si", 0.875, 0.375, 0.127], ["Si", 0.625, 0.625, 0.127], ["Si", 0.875, 0.875, 0.127], ["Si", 0.9984, 0.0031, 0.0829], ["Si", 0.2518, 0.2453, 0.0812], ["Si", 0.0085, 0.4957, 0.0826], ["Si", 0.248, 0.7482, 0.0825], ["Si", 0.4996, 0.0025, 0.0842], ["Si", 0.7483, 0.2472, 0.0852], ["Si", 0.4956, 0.5061, 0.0849], ["Si", 0.7564, 0.742, 0.086], ["Si", 0.1234, 0.3641, 0.036], ["Si", 0.3878, 0.1296, 0.0362], ["Si", 0.1275, 0.8812, 0.0397], ["Si", 0.3689, 0.6187, 0.0378], ["Si", 0.6242, 0.3794, 0.0463], ["Si", 0.8585, 0.1168, 0.0397], ["Si", 0.6211, 0.8608, 0.0479], ["Si", 0.8906, 0.6312, 0.0409], ["Si", 0.9602, 0.2593, 0.9971], ["Si", 0.2804, 0.9791, 0.997], ["Si", 0.9773, 0.7868, 0.9958], ["Si", 0.2686, 0.4715, 0.9933], ["Si", 0.4986, 0.2859, 0.9955], ["Si", 0.742, 0.9638, 0.0012], ["Si", 0.4892, 0.7635, 0.0004], ["Si", 0.771, 0.4859, 0.0079], ["O", 0.3423, 0.2944, 0.6619], ["O", 0.5198, 0.0559, 0.8859], ["O", 0.0967, 0.0944, 0.6046], ["O", 0.6067, 0.5452, 0.7783], ["O", 0.9949, 0.1836, 0.853], ["O", 0.5822, 0.5568, 0.6004], ["O", 0.6854, 0.0188, 0.636], ["Mg", 0.9678, 0.3524, 0.5873], ["O", 0.9234, 0.0149, 0.4632], ["O", 0.8079, 0.2675, 0.4667], ["Mg", 0.7234, 0.376, 0.9356], ["O", 0.3221, 0.5763, 0.8314], ["O", 0.4045, 0.3963, 0.5534], ["O", 0.2106, 0.7572, 0.8856], ["Mg", 0.1105, 0.6246, 0.9175], ["Mg", 0.9866, 0.7697, 0.7791], ["Mg", 0.1439, 0.5089, 0.8249], ["O", 0.9638, 0.1061, 0.7789], ["Ti", 0.9279, 0.1295, 0.9011], ["Ti", 0.882, 0.3239, 0.676], ["Ti", 0.0488, 0.0195, 0.823], ["O", 0.3087, 0.0563, 0.6472], ["O", 0.8016, 0.7113, 0.8829], ["O", 0.9004, 0.9313, 0.62], ["Mg", 0.6541, 0.1187, 0.9211], ["Mg", 0.5279, 0.9421, 0.8385], ["O", 0.2557, 0.3, 0.4694], ["Ti", 0.5723, 0.4154, 0.5676], ["Mg", 0.2127, 0.6706, 0.6558], ["Mg", 0.7314, 0.5604, 0.6416], ["O", 0.5633, 0.3305, 0.8385], ["O", 0.9493, 0.4789, 0.4655], ["O", 0.9519, 0.7044, 0.7162], ["O", 0.7338, 0.4814, 0.8814], ["O", 0.2025, 0.0994, 0.8113], ["O", 0.6308, 0.4861, 0.6894], ["O", 0.7492, 0.1725, 0.8116], ["O", 0.3842, 0.3773, 0.9818], ["Mg", 0.505, 0.9094, 0.9298], ["Ti", 0.8701, 0.1145, 0.5102], ["O", 0.8778, 0.4474, 0.6364], ["O", 0.6841, 0.8672, 0.5587], ["Mg", 0.5746, 0.3178, 0.6683], ["O", 0.3814, 0.5279, 0.7476], ["O", 0.4809, 0.4855, 0.4704], ["O", 0.7006, 0.411, 0.5322], ["O", 0.3093, 0.5761, 0.6134], ["Ti", 0.8525, 0.5749, 0.8531], ["O", 0.5861, 0.2627, 0.9545], ["O", 0.5792, 0.7933, 0.6375], ["Mg", 0.7115, 0.1587, 0.5971], ["O", 0.9073, 0.4359, 0.7253], ["O", 0.8566, 0.3704, 0.9851], ["Ti", 0.0285, 0.5619, 0.7265], ["O", 0.2084, 0.5254, 0.9519], ["O", 0.4767, 0.7985, 0.8735], ["Mg", 0.4534, 0.4583, 0.807], ["O", 0.0747, 0.7312, 0.6218], ["O", 0.3168, 0.2757, 0.7401], ["O", 0.6366, 0.6318, 0.4361], ["O", 0.9052, 0.9061, 0.8147], ["O", 0.5879, 0.7389, 0.7308], ["O", 0.9401, 0.4983, 0.5478], ["Ti", 0.2318, 0.9217, 0.6875], ["O", 0.1525, 0.3561, 0.595], ["O", 0.4225, 0.0497, 0.8031], ["O", 0.4342, 0.6358, 0.6762], ["O", 0.5269, 0.968, 0.4781], ["O", 0.1156, 0.1296, 0.4367], ["Ti", 0.2624, 0.4664, 0.5756], ["O", 0.9351, 0.9975, 0.5403], ["Ti", 0.3534, 0.9253, 0.5957], ["Mg", 0.4796, 0.8188, 0.6903], ["Mg", 0.6823, 0.0838, 0.6933], ["O", 0.8139, 0.7135, 0.6251], ["O", 0.1145, 0.6182, 0.4416], ["Mg", 0.451, 0.1853, 0.8482], ["O", 0.8752, 0.2122, 0.6174], ["O", 0.3934, 0.8772, 0.9841], ["O", 0.7072, 0.5322, 0.965], ["Mg", 0.9584, 0.7979, 0.6618], ["Ti", 0.2355, 0.2547, 0.79], ["O", 0.74, 0.2565, 0.6876], ["Mg", 0.8701, 0.8732, 0.8758], ["Ti", 0.723, 0.3139, 0.8459], ["O", 0.3422, 0.8095, 0.7984], ["O", 0.1245, 0.9017, 0.7874], ["O", 0.837, 0.4068, 0.8147], ["O", 0.3357, 0.3179, 0.8267], ["Ti", 0.7871, 0.0176, 0.7882], ["O", 0.9284, 0.2611, 0.5334], ["O", 0.3878, 0.9469, 0.7215], ["O", 0.0308, 0.9721, 0.8809], ["O", 0.8173, 0.7698, 0.4652], ["Ti", 0.5336, 0.5817, 0.7236], ["Mg", 0.2544, 0.7525, 0.5318], ["Mg", 0.9493, 0.2713, 0.802], ["O", 0.7763, 0.2462, 0.8966], ["O", 0.6456, 0.9944, 0.9639], ["Mg", 0.0313, 0.0695, 0.7258], ["Mg", 0.1391, 0.8902, 0.9208], ["Mg", 0.3352, 0.4331, 0.4928], ["O", 0.4102, 0.7695, 0.5723], ["O", 0.6384, 0.1301, 0.4364], ["Mg", 0.6766, 0.6513, 0.9234], ["O", 0.4727, 0.0233, 0.5685], ["O", 0.8572, 0.8749, 0.9846], ["Mg", 0.9532, 0.649, 0.5855], ["Mg", 0.6743, 0.7337, 0.7847], ["O", 0.3306, 0.8276, 0.645], ["O", 0.058, 0.9531, 0.6798], ["O", 0.2648, 0.7753, 0.4736], ["O", 0.5548, 0.7425, 0.9549], ["Ti", 0.3607, 0.1545, 0.6974], ["Ti", 0.9728, 0.0817, 0.6369], ["Ti", 0.4647, 0.6759, 0.6179], ["O", 0.9827, 0.1957, 0.9508], ["O", 0.669, 0.9031, 0.8054], ["O", 0.0262, 0.7488, 0.5353], ["O", 0.1029, 0.6167, 0.7761], ["Mg", 0.0501, 0.5903, 0.5045], ["O", 0.224, 0.913, 0.5645], ["O", 0.2268, 0.0088, 0.9516], ["O", 0.7851, 0.0022, 0.7333], ["O", 0.1522, 0.5255, 0.6919], ["O", 0.6029, 0.302, 0.6067], ["O", 0.1059, 0.3586, 0.7916], ["O", 0.2138, 0.0653, 0.7281], ["O", 0.016, 0.5579, 0.8668], ["Mg", 0.2968, 0.4242, 0.704], ["O", 0.2175, 0.7722, 0.7113], ["Mg", 0.2732, 0.675, 0.761], ["Mg", 0.9292, 0.8566, 0.4977], ["Mg", 0.2293, 0.2083, 0.6208], ["Ti", 0.7251, 0.8656, 0.6133], ["Ti", 0.3006, 0.97, 0.7762], ["Ti", 0.5884, 0.9837, 0.5308], ["Ti", 0.3385, 0.733, 0.8517], ["Mg", 0.0484, 0.8915, 0.5783], ["O", 0.2188, 0.552, 0.5288], ["O", 0.0365, 0.7601, 0.9495], ["O", 0.8367, 0.6492, 0.7979], ["O", 0.707, 0.1069, 0.535], ["O", 0.8052, 0.0195, 0.9002], ["O", 0.5225, 0.163, 0.6985], ["Mg", 0.7778, 0.4941, 0.7657], ["O", 0.9998, 0.199, 0.6843], ["Ti", 0.8548, 0.3952, 0.5068]]}, "definitions": "The barrier for holes is the channel's valence edge less the insulator's, and that for electrons is the insulator's conduction edge less the channel's. By our own rule, the glass's valence edge passes over one filled level for every 20 anions, which in oxides usually puts it 0.2 to 0.7 eV under the highest, and with nitrogen can put it further. Its conduction edge passes over up to as many empty levels that are spread over fewer than ten atoms.", "run_times": ["r²SCAN and HSE06 on the channel's crystal in our DFT code (8 atoms): 26 s on 16 vCPUs (Intel Xeon).", "melt, quench and vibrations of the glass with PET-MAD, 6 runs (120 atoms): 4,976 to 8,808 s each on 4 vCPUs (AMD EPYC).", "r²SCAN relaxation of the glass in our DFT code, 6 runs (120 atoms): 245 to 860 s each on 16 vCPUs (AMD EPYC, Intel Xeon).", "levels of the glass in our DFT code, once with HSE06 and twice with dielectric-dependent PBE0, 6 runs (120 atoms): 356 to 1,437 s each on 16 vCPUs (AMD EPYC, Intel Xeon).", "melt and quench of the insulator on the channel with PET-MAD, 10 runs (236 atoms): 998 to 1,651 s each on 16 vCPUs (AMD EPYC, Intel Xeon).", "r²SCAN relaxation of the stack in our DFT code, 10 runs (236 atoms): 162 to 454 s each on 16 vCPUs (Intel Xeon)."]}